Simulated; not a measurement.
{"formula": "NbV2Ga2", "space_group": "P4/mbm", "property": "optical response and colour of a metal", "method": {"name": "r²SCAN", "program": "dft", "known_error": "In our tests on 21 metals, its reflectance near 633 nm missed the measured one by 4 percentage points in the median, but by 19 to 28 in copper, TiN and AuAl₂, and in an earlier test by 38 in VN."}, "notes": ["The spectrum is that of independent particles, without local fields or spin–orbit coupling. The free electrons' damping isn't calculated, but taken as 0.1 eV. The transitions between bands are smeared by 0.1 eV, and their lifetimes, which would smooth peaks and dips, are left out.", "A reflectance is a flat surface's at normal incidence, and the colour is that of its mirror reflection in daylight. They and ε are means over polarisations. The film is free-standing and has that mean ε, and the sunlight is AM1.5G. The sphere is far smaller than the wavelength, and a value for a range is a mean over photon energy.", "These are the figures of the magnetic order that is given, and can change much with that order. The plasma energy and colour can be far off if the moments are false. Its magnetic order, with its orbitals, has less symmetry than the structure, and so adds to any difference between polarisations. Domains, or warmth, would average that part out.", "The lowest plasmon is taken as the first energy at which ε₁ rises through zero with an ε₂ under 2, or under 5 if that zero is sharp. The strongest peak of energy loss can lie far higher. Over 8 eV ε₁ often grazes zero, so the plasmon can be many eV wide, and another zero could have counted. Its energy hasn't been tested against measurement."], "caution": "The crystal's structure or ground state is in some doubt; see the notes after the results.", "structure": {"cell": {"a": 6.827, "c": 3.228}, "sites": [["Nb", "2a", 0, 0, 0], ["V", "4h", 0.1749, 0.6749, 0.5], ["Ga", "4g", 0.3736, 0.8736, 0]], "relaxed_in": "r²SCAN", "starting_structure": "a calculated one from the Alexandria database"}, "values": {"unscreened_plasma_energy_of_free_electrons_eV": 2.84, "least_unscreened_plasma_energy_over_polarisations_eV": 2.1, "polarisation_of_plasmon_and_onset": "along c", "lowest_plasmon_eV": 18.92, "interband_onset_eV": null, "reflectance_percent": {"450 nm": 52, "550 nm": 52, "633 nm": 54, "650 nm": 55}, "permittivity_at_633_nm": {"ε1": 3.3, "ε2": 24}, "interband_ε2": {"0.5 eV": 48, "0.75 eV": 42, "1 eV": 36, "1.25 eV": 31, "1.5 eV": 29, "2 eV": 23, "3 eV": 17, "5 eV": 9.3}, "colour_CIELAB": {"L*": 78, "a*": 1, "b*": 1, "C*": 1}, "sunlight_absorbed_by_an_opaque_piece_percent": 44, "daylight_through_a_10_nm_film_percent": 20, "width_of_hyperbolic_range_eV": 0.0, "absorption_of_a_small_sphere_in_water_um2_per_um3": {"400 to 700 nm": 12, "700 to 1350 nm": 4.2}, "mean_interband_ε2_from_800_to_2500_nm": 36}, "ground_state": {"method": "r²SCAN", "program": "dft", "energy_above_hull_meV_per_atom": 98, "magnetic_order": "antiferromagnetic"}, "notes_on_the_results": {"notes": ["The free electrons' plasma energy is 2.84 eV (2.2 across c and 3.8 along c). The plasmon is given for light polarised along c, where the crystal conducts best. That polarisation's ε₁ first rises through zero at 0.76 eV, but with an ε₂ of 38 that is too damped to count as a plasmon. The lowest zero that is sharp, or has little loss, is the plasmon at 18.92 eV.", "For light polarised along c, the ε₂ of the transitions between bands is already over 1 at 0.3 eV, the lowest energy that is looked at, so no onset is given. A clear window, in which it stays under 1 just above the plasmon, is looked for only where the plasmon lies under 5 eV.", "The absorption of a small sphere of it in water has no strong, clear peak between 0.5 and 5 eV, but rises to 53 μm² per μm³ by 5 eV. The sphere's plasmon needs ε₁ near −3.5 and a small ε₂.", "From 4.24 eV to 5.67 eV, ε₁ is negative for one polarisation and positive for another, and that is the widest of several such stretches. But to count as hyperbolic it has to be larger in size than ε₂ in both, and no such range is 0.05 eV wide. Within that stretch it comes nearest at 5.32 eV, where ε is −1.3 + 7.9i across c and 1.2 + 9.0i along c.", "The remaining notes are on the crystal's structure and ground state.", "Only some starts reach its moments, and DFT often gives such a metal moments that the real one lacks, so this one's may not be real.", "In its magnetic order, a distortion strains the crystal by up to 0.7% and shifts atoms by up to 0.06 Å, which is averaged out in the structure that is given."]}, "run_times": {"this_property": ["r²SCAN single point with independent-particle optics (10 atoms, 550 k-points, 275-point k-mesh for the optics, 143 bands, k·p interpolation between the k-points, spin-polarised): 1.7 min on 16 vCPUs (Intel Xeon)."]}}